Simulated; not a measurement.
{"formula": "Rb2Ge2Se5", "space_group": "C2/c", "property": "refractive index and optical absorption", "method": {"name": "r²SCAN+rVV10 by independent particles, moved to HSE06's gap, without excitons, local fields, phonons or spin–orbit coupling", "program": "dft", "known_error": "In our tests on 54 crystals with direct gaps over 1.2 eV, it missed the refractive index measured below the gap by 3% on average, while Abbe numbers were about a quarter too high, and absorption near the edge was often only half the measured."}, "notes": ["The onsets share the error of HSE06's gap. In our tests on 150 semiconductors to which it gave 1 to 4 eV, HSE06 missed the measured gap by 0.3 eV on average, and was up to about 1 eV too narrow in ionic ones.", "The remaining notes are on the crystal's structure and ground state.", "The gap in r²SCAN+rVV10 is typically 20 to 30% too narrow, by our tests."], "caution": "The crystal's structure or ground state is in some doubt; see the notes after the results.", "structure": {"cell": {"a": 16.034, "b": 16.036, "c": 9.392, "beta": 106.86}, "sites": [["Rb", "8f", 0.1343, 0.0742, 0.1225], ["Rb", "8f", 0.1556, 0.3654, 0.3891], ["Ge", "8f", 0.0683, 0.2025, 0.6165], ["Ge", "8f", 0.1074, 0.3736, 0.9096], ["Se", "4e", 0, 0.5387, 0.25], ["Se", "4e", 0, 0.8888, 0.25], ["Se", "8f", 0.0417, 0.2843, 0.05], ["Se", "8f", 0.1223, 0.1228, 0.4656], ["Se", "8f", 0.1789, 0.2858, 0.7743], ["Se", "8f", 0.2113, 0.4489, 0.0735]], "relaxed_in": "r²SCAN+rVV10", "starting_structure": "a calculated one from the Materials Project"}, "values": {"refractive_index_at_long_wavelengths": 2.24, "electronic_permittivity": 5.03, "refractive_index_at_589_nm": 2.41, "refractive_index_at_589_nm_by_polarisation": {"at 17° from c": 2.38, "along b": 2.42, "at 34° from a": 2.44}, "birefringence_at_long_wavelengths": 0.036, "birefringence_at_589_nm": 0.055, "abbe_number": null, "onset_of_direct_absorption_at_1_per_μm_eV": 2.76, "onset_above_band_gap_eV": 0.19, "onset_of_direct_absorption_at_10_per_μm_eV": 3.05, "direct_absorption_at_589_nm_per_μm": 0, "efficiency_of_an_ideal_solar_cell_0.5_μm_thick_by_direct_absorption_percent": 7.3}, "ground_state": {"method": "r²SCAN+rVV10", "program": "dft", "energy_above_hull_meV_per_atom": 0, "magnetic_order": "none"}, "notes_on_the_results": {"notes": ["Every transition is moved up by 0.58 eV, which makes the least direct gap 2.58 eV, as in HSE06. That is also its band gap, to within 0.02 eV.", "The transition across r²SCAN+rVV10's least direct gap, at Γ, is forbidden or nearly so: its Kane energy 2|p|²/m is under 0.01 eV. The first transition at that point whose mean Kane energy is 1 eV or more lies 0.35 eV higher.", "Some polarisation reaches 1 per μm at 2.74 eV, and at 2.86 eV all of them do, a spread of 0.12 eV. The first polarisation lies along b and the last nearly perpendicular to the ab plane, 90° apart.", "Up to 10 eV, the mean ε₂, smoothed by 0.1 eV, has peaks of 3.7 at 3.3 eV, 7.6 at 5.4 eV, 6.5 at 6.5 eV and 7.1 at 7.3 eV.", "The mean index rises by 0.1875 from 656 to 486 nm, for an Abbe number of 7.5, which doesn't count, since the crystal absorbs at or near those wavelengths.", "Sunlight (AM1.5G) offers 5.4 mA/cm² above the band gap of 2.57 eV, of which a film 500 nm thick on a mirror, with no reflection at its front, absorbs 3.5. With only the radiative loss of a perfect absorber with that gap, a film's efficiency would be 7.3%.", "The remaining notes are on the crystal's structure and ground state.", "Learned potentials relaxed some other structures of this formula and put them higher, and DFT didn't calculate them, so one may still be lower."]}, "run_times": {"this_property": ["HSE06 single point with band energies (36 atoms, 3 k-points, bands at 6 k-points): 49 s on 32 vCPUs (AMD EPYC).", "r²SCAN+rVV10 single point with independent-particle optics (36 atoms, 18 k-points, 451 bands, k·p interpolation between the k-points): 1.8 min on 16 vCPUs (AMD EPYC).", "r²SCAN+rVV10 single point with independent-particle optics (36 atoms, 18 k-points, 1 k-point for the optics, 69 empty bands): 43 s on 16 vCPUs (AMD EPYC).", "Together these used 66 vCPU-minutes."]}}